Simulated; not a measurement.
{"formula": "Sr2Pt3ZnAs4", "space_group": "P-4m2", "property": "Bader charges", "method": {"name": "r²SCAN, with Bader's analysis of the density", "program": "our DFT code", "known_error": "In our tests on over 100 crystals, our DFT code's and VASP's mean charges of an element differed by 0.01 e in the median, and by about 0.3 e at most, in perchlorates, where our DFT code's match a calculation with all the electrons."}, "notes": ["Sites are numbered by element in the order of the structure's list, and are given only where an element's atoms differ by 0.05 e or more.", "A Bader charge is not an oxidation state: in a salt it's usually smaller, and in an alloy it also counts how the atoms share the space.", "Our own script averages the atoms' charges, and gives any maximum of the density on a bond between two like atoms of a non-metal or metalloid to those atoms.", "Electrons between the atoms, as in an electride, count as an atom's unless the density has a maximum there.", "The values leave out spin–orbit coupling."], "structure": {"cell": {"a": 4.443, "c": 10.194}, "sites": [["Sr", "2g", 0, 0.5, 0.2551], ["Pt", "1a", 0, 0, 0], ["Pt", "2g", 0, 0.5, 0.6173], ["Zn", "1b", 0.5, 0.5, 0], ["As", "1c", 0.5, 0.5, 0.5], ["As", "1d", 0, 0, 0.5], ["As", "2g", 0, 0.5, 0.8638]], "relaxed_in": "r²SCAN", "starting_structure": "a calculated one from the Alexandria database"}, "values": {"mean_charges_e": {"Sr": 1.44, "Pt": -0.79, "Zn": 0.48, "As": -0.25}, "charges_of_unlike_sites_e": {"As1": 0.0, "As2": 0.01, "As3": -0.5}, "mean_basin_volumes_Å3": {"Sr": 18.0, "Pt": 23.4, "Zn": 14.9, "As": 20.0}}, "ground_state": {"method": "r²SCAN", "program": "our DFT code", "energy_above_hull_meV_per_atom": 106, "magnetic_order": "none"}, "run_times": {"this_property": ["Our DFT code, r²SCAN single point with Bader charges (10 atoms, 432 k-points): 41 s on 4 vCPUs (AMD EPYC)."]}}